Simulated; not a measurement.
{"formula": "KCdPuCl6", "space_group": "P-31c", "property": "refractive index and optical absorption", "method": {"name": "r²SCAN+rVV10 by independent particles, moved to HSE06's gap, without excitons, local fields, phonons or spin–orbit coupling", "program": "dft", "known_error": "We have no test on magnets, and in our tests on 54 other crystals with direct gaps over 1.2 eV, it missed the refractive index measured below the gap by 3% on average."}, "notes": ["Spin–orbit coupling, which is left out, splits a partly filled f shell, and may change the gap and this spectrum markedly.", "The onsets share the error of HSE06's gap. We have no test on such magnets, and in our tests on four magnetic dioxides of actinides HSE06 missed the measured gap by 0.3 eV on average.", "The remaining notes are on the crystal's structure and ground state.", "A partly filled 5f shell has several states in r²SCAN, and a calculation can end in one that is up to 0.1 eV per atom above the lowest, with another gap and another ranking of the magnetic orders.", "r²SCAN puts the filled 5f levels of plutonium too high and the empty ones too low, so the real gap may be much wider than r²SCAN's, as it was by 1.5 to 2 eV in our tests of three dioxides.", "With spin–orbit coupling a gap in r²SCAN+rVV10 is usually too narrow, so it needn't be nearer the real one than the gap without.", "r²SCAN+rVV10 can choose the wrong magnetic order, or give one to a crystal that really has none."], "caution": "Some of these results are doubtful; see the notes after them.", "structure": {"cell": {"a": 6.969, "c": 12.971}, "sites": [["K", "2b", 0, 0, 0], ["Cd", "2c", "1/3", "2/3", 0.25], ["Pu", "2d", "2/3", "1/3", 0.25], ["Cl", "12i", 0.0106, 0.3717, 0.1337]], "relaxed_in": "r²SCAN+rVV10", "starting_structure": "a calculated one from the Alexandria database"}, "values": {"refractive_index_at_long_wavelengths": 1.65, "electronic_permittivity": 2.71, "refractive_index_at_589_nm": 1.66, "refractive_index_at_589_nm_by_polarisation": {"across c": 1.67, "along c": 1.64}, "birefringence_at_long_wavelengths": 0.029, "birefringence_at_589_nm": 0.032, "abbe_number": 52, "onset_of_direct_absorption_at_1_per_μm_eV": 5.49, "onset_above_band_gap_eV": 1.82, "onset_of_direct_absorption_at_10_per_μm_eV": 5.84, "direct_absorption_at_589_nm_per_μm": 0, "efficiency_of_an_ideal_solar_cell_0.5_μm_thick_by_direct_absorption_percent": 0.0}, "ground_state": {"method": "r²SCAN+rVV10", "program": "dft", "energy_above_hull_meV_per_atom": 53, "magnetic_order": "ferromagnetic", "kind_of_order_is_decided_in_this_method": false}, "notes_on_the_results": {"notes": ["Every transition is moved up by 2.57 eV, which makes the least direct gap 3.71 eV, as in HSE06. The band gap in HSE06 is 3.68 eV, and without phonons nothing is absorbed between the two.", "The transition across r²SCAN+rVV10's least direct gap, at M, is forbidden or nearly so: its Kane energy 2|p|²/m is under 0.01 eV. No transition at that point up to 3.0 eV higher has a mean Kane energy of 1 eV.", "Direct absorption that is under 1 per μm, but can still matter in a thick piece, begins at the least direct gap of 3.71 eV.", "Some polarisation reaches 1 per μm at 4.01 eV, but from 4.05 to 5.48 eV none does, and only at 5.51 eV do they all. By axis, it is first reached at 5.49 eV across c and 5.51 eV along c. In between, the strongest absorption falls back to 0.00 per μm, at 4.84 eV.", "Up to 11 eV, the mean ε₂, smoothed by 0.1 eV, has 5 peaks, of which the lowest in energy and the most prominent are 0.34 at 5.8 eV, 0.87 at 6.3 eV, 1.9 at 8.8 eV and 3.2 at 9.9 eV.", "The shift exceeds the gap that it corrects, so the strength of the absorption near the edge is uncertain. Where that absorption is strong, the index is uncertain too, even at long wavelengths. In a magnet one shift for all transitions is crude, and those within an ion's own shell, which colour many such crystals, are missing. Its magnetic order, with its orbitals, has less symmetry than the given structure, and so adds to any difference between polarisations. Domains, or warmth, would average that part out. With Pu, spin–orbit coupling could lower the edge by anything from almost nothing to about 1.2 eV, and no value from this spectrum is corrected for that. If p, d or f levels of Pu form a band edge, spin–orbit coupling mixes them, which can brighten a weak or forbidden transition, though not one that parity forbids, and can shrink the spread between polarisations. r²SCAN+rVV10 misplaces the f levels of Pu, so the transitions from or to them are unreliable.", "The order of its spins splits polarisations that the given structure makes alike, so the spread of the onsets is unsure, and the birefringence may owe something to that order.", "A weaker band lies below the main absorption, and the onset at 1 per μm may be either's.", "The remaining notes are on the crystal's structure and ground state.", "The ground state's moments on plutonium are the spins alone, without the orbital moments that spin–orbit coupling brings. The real moments on plutonium, and their order, may be quite different, or they may vanish.", "The magnetic order is undecided, since the lowest states are too close to rank with confidence.", "A distortion to a lower symmetry strains the crystal by up to 0.3% and shifts atoms by up to 0.02 Å, which is averaged out in the structure that is given."]}, "run_times": {"this_property": ["HSE06 single point with band energies (18 atoms, 18 k-points, bands at 4 k-points, spin-polarised): 12 min on 16 vCPUs (Intel Xeon).", "HSE06 single point with band energies (18 atoms, 18 k-points, bands at 4 k-points, spin-polarised): 4.5 min on 32 vCPUs (Intel Xeon).", "PBEsol+U single point, 2 runs (18 atoms, 9 k-points, spin-polarised): 34 to 57 s each on 4 vCPUs (Intel Xeon).", "PBEsol+U search for the lowest filling of the orbitals (18 atoms, 9 k-points, spin-polarised, light settings): 3.5 min on 4 vCPUs (Intel Xeon).", "r²SCAN+rVV10 single point with independent-particle optics, 2 runs (18 atoms, 75 k-points, spin-polarised): 2.1 min (1 k-point for the optics, 53 empty bands) and 27 min (120 empty bands, k·p interpolation between the k-points) on 16 vCPUs (Intel Xeon).", "Together these used 14 vCPU-hours."]}}